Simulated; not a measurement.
{"formula": "Na2PuCdSb2", "space_group": "Pmc2_1", "property": "orbital make-up of the electronic states", "method": {"name": "r²SCAN+rVV10, with Löwdin's projections of the states", "program": "our DFT code", "known_error": "In our tests on 61 crystals, our DFT code and VASP agreed within 0.05 eV on a centre and 1 point on a share nine times in ten, but another choice of orbitals often changes a share by 10 to 60% of itself, and typically moves a centre by 0.1 eV, or by 0.3 for an early metal's d and 0.7 for a metal's p."}, "notes": ["Our DFT code projects the states on free atoms' orbitals, made orthogonal by Löwdin's method, and our own script averages over energy, so counts and shares are approximate.", "A shell's centre is the mean energy of the middle 80% of its filled states, over all its element's atoms, and its marks are the means around their 10% and 90% points. Its count includes its share of the bonds, so a formally empty shell has one too.", "In our tests against measurement (in arXiv:1505.05245 and arXiv:2007.11150), r²SCAN put the d states of Zn and Cd 1.6 to 3.2 eV too high.", "Energies are from the Fermi level, and states are counted down to −12 eV, or −17 for Pu 6d, Cd 4d, Sb 5s and Sb 5p. A shell may have gaps between its marks, so its centre is a mean and needn't be a level. Weight in a distant band can pull a mark far out, and the centre too.", "In reality the 5f states of Pu are much changed by spin–orbit coupling and by correlation, which are left out, so their figures are only a rough guide.", "Densities of states are of both spins, and are converged to about 5%, except beside narrow peaks and in dips. Those at the Fermi level are averaged over about 0.1 eV, so beside a steep edge they take in its tail.", "The rest of the states lies in shells that aren't named, such as most elements' outer s, or in no orbital, as between the atoms. Most metals' empty p shells aren't projected on, so their neighbours' counts and shares take in part of that weight.", "The d shell of Pu is wide enough to take in part of the neighbours' states, so its weight in the filled states and at the Fermi level can be too high.", "These states are calculated without spin–orbit coupling, which would split Sb 5p.", "The remaining notes are on the crystal's structure and ground state.", "A partly filled 5f shell has several states in r²SCAN, and a calculation can end in one that is up to 0.1 eV per atom above the lowest, with another gap and another ranking of the magnetic orders. In our tests, r²SCAN's volumes for metals with moments on plutonium ran from 6% too small to 10% too large.", "The ground state's moments on plutonium are the spins alone, without the orbital moments that spin–orbit coupling brings. The real moments on plutonium, and their order, may be quite different, and in many such metals they vanish.", "DFT can miss strong correlation in the 5f bands of plutonium, so the real states at the Fermi level may be quite different.", "r²SCAN+rVV10 can give a metal moments that are too large, or that the real one lacks, and can choose the wrong order."], "caution": "The crystal's structure or ground state is in some doubt; see the notes after the results.", "structure": {"cell": {"a": 4.684, "b": 9.2, "c": 7.646}, "sites": [["Na", "2a", 0, 0.1654, 0], ["Na", "2b", 0.5, 0.0756, 0.3162], ["Pu", "2a", 0, 0.4505, 0.3682], ["Cd", "2b", 0.5, 0.3149, 0.6999], ["Sb", "2a", 0, 0.1601, 0.5934], ["Sb", "2b", 0.5, 0.3733, 0.0857]], "relaxed_in": "r²SCAN+rVV10", "starting_structure": "a calculated one from the Alexandria database"}, "values": {"filled_shells": {"Pu 6d": {"electrons_per_atom": 2.2, "centre_eV": null, "lower_mark_eV": null, "upper_mark_eV": -1.0}, "Pu 5f": {"electrons_per_atom": 5.7, "centre_eV": -0.66, "lower_mark_eV": -1.3, "upper_mark_eV": -0.2}, "Cd 4d": {"electrons_per_atom": 10.0, "centre_eV": -9.83, "lower_mark_eV": -10.4, "upper_mark_eV": -9.2}, "Sb 5s": {"electrons_per_atom": 1.6, "centre_eV": -9.76, "lower_mark_eV": -10.6, "upper_mark_eV": -7.1}, "Sb 5p": {"electrons_per_atom": 4.2, "centre_eV": -2.77, "lower_mark_eV": -4.7, "upper_mark_eV": -1.7}}, "states_at_the_fermi_level_per_eV_per_atom": 0.31, "mean_states_per_eV_per_atom_in_ranges_from_the_fermi_level": {"−1.5 to 0 eV": 0.69, "−0.3 to 0 eV": 1.05, "0 to 0.3 eV": 0.23, "0 to 1.5 eV": 0.56}, "shares_at_the_fermi_level_percent": {"Pu 5f": 76, "Sb 5p": 7, "Pu 6d": 7, "Sb 5s": 1, "the rest": 9}, "states_at_the_fermi_level_per_eV_per_atom_of_its_element": {"Pu 6d": 0.13, "Pu 5f": 1.43, "Cd 4d": 0.002, "Sb 5s": 0.005, "Sb 5p": 0.07}}, "ground_state": {"method": "r²SCAN+rVV10", "program": "our DFT code", "energy_above_hull_meV_per_atom": 28, "magnetic_order": "ferromagnetic", "kind_of_order_is_decided_in_this_method": false}, "notes_on_the_results": {"notes": ["Part of Pu 6d lies far down, among the s bands, which pull its lower mark down to −9.7 eV, and can pull its centre too, which comes out at −3.62 eV, so neither is given as a value.", "Within 1.5 eV of the Fermi level the density of states, per eV and atom and averaged over about 0.1 eV, is highest (1.43) at −0.95 eV. It stays above half of that from −1.13 to −0.78 eV. Within 1.5 eV of the Fermi level it is lowest (0.090) at −1.30 eV.", "The remaining notes are on the crystal's structure and ground state.", "The magnetic order is undecided, since the lowest states are too close to rank with confidence.", "Spin–orbit coupling takes the ground state's density of states at the Fermi level from 0.31 to 0.53 per eV per atom. So large a change may come from a sharp peak, and is then unreliable."]}, "run_times": {"this_property": ["Our DFT code, r²SCAN+rVV10 single point with density of states (12 atoms, 160 k-points, 882-point k-mesh for the density of states, spin-polarised): 5.1 min on 16 vCPUs (AMD EPYC)."]}}